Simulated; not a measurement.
{"formula": "BaCu2HfSe4", "space_group": "I222", "property": "band gap", "method": {"name": "HSE06, without phonons or spin–orbit coupling, but for the values that name the coupling", "program": "dft", "known_error": "In our tests on nine compounds of Cu with an early transition metal, HSE06 was usually too wide, by 0.3 eV on average, and in two such oxides of Ag it was within 0.25."}, "notes": ["HSE06's band edges were sought on its k-mesh, at points where the ground state's bands lie at or near their edges, and where its own levels pointed to a narrower gap. So a place that symmetry doesn't fix is usually taken from those bands, and is only rough.", "The change that spin–orbit coupling makes to the gap is from HSE06 made self-consistent with it.", "Coordinates of k are in the reciprocal axes of the conventional cell."], "structure": {"cell": {"a": 6.388, "b": 7.748, "c": 8.528}, "sites": [["Ba", "2a", 0, 0, 0], ["Cu", "4j", 0, 0.5, 0.1436], ["Hf", "2c", 0, 0, 0.5], ["Se", "8k", 0.222, 0.186, 0.3231]], "relaxed_in": "r²SCAN+rVV10", "starting_structure": "a calculated one from the Alexandria database"}, "values": {"band_gap_eV": 2.01, "gap_type": "indirect", "valence_top_at": "zone-boundary point k = (0, 0, 1)", "conduction_bottom_at": "near k = (0.71, 0, 0)", "least_direct_gap_eV": 2.2, "least_direct_gap_at": "near k = (0.75, 0, 0)", "band_gap_with_spin_orbit_eV": 1.96, "least_direct_gap_with_spin_orbit_eV": 2.15}, "ground_state": {"method": "r²SCAN+rVV10", "program": "dft", "energy_above_hull_meV_per_atom": 127, "band_gap_eV": 1.38, "band_gap_with_spin_orbit_eV": 1.33, "magnetic_order": "none"}, "notes_on_the_results": {"notes": ["At their nearest, the two edges' k-points lie 0.28 Å⁻¹ apart."]}, "run_times": {"this_property": ["HSE06 single point with band energies, 2 runs (8 atoms): 15 s (3×3×3 k-mesh, bands at 3 k-points) and 55 s (5×5×5 k-mesh, bands at 6 k-points) on 16 vCPUs (AMD EPYC).", "HSE06+SOC single point with band energies (8 atoms, 3×3×3 k-mesh, bands at 3 k-points): 2.2 min on 16 vCPUs (AMD EPYC).", "Together these used 53 vCPU-minutes."]}}